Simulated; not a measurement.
{"formula": "KTl2BSe3", "space_group": "P2_1/m", "property": "electric field gradients and quadrupole couplings", "method": {"name": "r²SCAN+rVV10", "program": "dft", "known_error": "In our tests on 74 crystals, 83 quadrupole couplings of various elements lay typically 10% from the measured ones, and within 25% four times in five, though small ones can be far off."}, "notes": ["The gradients are for atoms at rest. Vzz is the tensor's principal value of largest size. A coupling is the size of eQVzz/h, for the isotope's tabulated quadrupole moment Q (Stone, IAEA, INDC(NDS)-0833, 2021). A site's number counts its element's sites in the structure's order.", "Spin–orbit coupling is left out, which can move the gradients at and beside Tl. In our tests it moved some heavy elements' by next to nothing, and Bi's in Bi₂Se₃ by over half.", "We haven't compared a gradient at Tl with measurement, so the known error doesn't cover it.", "The remaining notes are on the crystal's structure and ground state.", "The gap in r²SCAN+rVV10 is typically 20 to 30% too narrow, by our tests.", "With spin–orbit coupling a gap in r²SCAN+rVV10 is usually too narrow, so it needn't be nearer the real one than the gap without."], "caution": "Some of these results are doubtful; see the notes after them.", "structure": {"cell": {"a": 5.58, "b": 10.082, "c": 6.862, "beta": 96.5}, "sites": [["K", "2e", 0.221, 0.25, 0.0422], ["Tl", "4f", 0.2554, 0.5489, 0.6547], ["B", "2e", 0.6064, 0.25, 0.7355], ["Se", "2e", 0.3222, 0.25, 0.5371], ["Se", "4f", 0.2603, 0.5823, 0.1614]], "relaxed_in": "r²SCAN+rVV10", "starting_structure": "a calculated one, made by putting other elements into a structure from the Materials Project or the Crystallography Open Database and relaxing it with the learned potential PET-OMat"}, "values": {"sites": {"K": {"Vzz_1e21_V_per_m2": -0.7, "asymmetry": 0.86, "isotope": "39K", "quadrupole_coupling_size_MHz": 1.03, "highest_NQR_line_MHz": 0.574}, "Tl": {"Vzz_1e21_V_per_m2": 9.09, "asymmetry": 0.78}, "B": {"Vzz_1e21_V_per_m2": 2.1, "asymmetry": 0.11, "Vzz_axis": "at 89° to its shortest bond (to Se)", "isotope": "11B", "quadrupole_coupling_size_MHz": 2.06, "highest_NQR_line_MHz": 1.03}, "Se1": {"Vzz_1e21_V_per_m2": 14.0, "asymmetry": 0.48}, "Se2": {"Vzz_1e21_V_per_m2": 15.6, "asymmetry": 0.94}}}, "ground_state": {"method": "r²SCAN+rVV10", "program": "dft", "energy_above_hull_meV_per_atom": 9, "magnetic_order": "none"}, "notes_on_the_results": {"notes": ["By Löwdin's projections, B's p orbital along the axis of Vzz holds 0.66 electrons, and the two across it 0.84 each on average. These counts move charge from anions to cations, so they compare only between sites with like neighbours, and to about 0.03 electron. In our tests an imbalance of under 0.2 electron followed the gradient poorly.", "Where the asymmetry is near 1, Vzz's sign and axis say little."]}, "run_times": {"this_property": ["r²SCAN+rVV10 single point with electric field gradients (14 atoms, 108 k-points): 13 s on 16 vCPUs (Intel Xeon).", "r²SCAN+rVV10 single point (14 atoms, 108 k-points): 25 s on 16 vCPUs (Intel Xeon).", "Together these used 10 vCPU-minutes."]}}